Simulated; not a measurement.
{"formula": "Mg3Pt2Ge2", "space_group": "Pbcm", "property": "electric field gradients and quadrupole couplings", "method": {"name": "r²SCAN", "program": "dft", "known_error": "These runs use's own PAW data, which differ from the ground state's."}, "notes": ["The gradients are for atoms at rest. Vzz is the tensor's principal value of largest size. A coupling is the size of eQVzz/h, for the isotope's tabulated quadrupole moment Q (Stone, IAEA, INDC(NDS)-0833, 2021). A site's number counts its element's sites in the structure's order.", "Spin–orbit coupling is left out, which can move the gradients at and beside Pt. In our tests it moved some heavy elements' by next to nothing, and Bi's in Bi₂Se₃ by over half.", "We haven't compared a gradient at Pt with measurement, so the known error doesn't cover it."], "values": {"sites": {"Mg1": {"Vzz_1e21_V_per_m2": 0.85, "asymmetry": 0.4, "isotope": "25Mg", "quadrupole_coupling_size_MHz": 4.08, "highest_NQR_line_MHz": 1.19}, "Mg2": {"Vzz_1e21_V_per_m2": -1.08, "asymmetry": 0.38, "isotope": "25Mg", "quadrupole_coupling_size_MHz": 5.18, "highest_NQR_line_MHz": 1.51}, "Pt": {"Vzz_1e21_V_per_m2": 18.1, "asymmetry": 0.62, "Vzz_axis": "at 88° to its shortest bond (to Ge)"}, "Ge1": {"Vzz_1e21_V_per_m2": -6.86, "asymmetry": 0.36, "isotope": "73Ge", "quadrupole_coupling_size_MHz": 32.5, "highest_NQR_line_MHz": 5.36}, "Ge2": {"Vzz_1e21_V_per_m2": 7.82, "asymmetry": 0.28, "isotope": "73Ge", "quadrupole_coupling_size_MHz": 37.1, "highest_NQR_line_MHz": 6.14}}}, "structure": {"cell": {"a": 5.228, "b": 7.399, "c": 12.895}, "sites": [["Mg", "4d", 0.1179, 0.2498, 0.25], ["Mg", "8e", 0.3596, 0.6109, 0.598], ["Pt", "8e", 0.1373, 0.544, 0.095], ["Ge", "4c", 0.1679, 0.25, 0], ["Ge", "4d", 0.3984, 0.5975, 0.25]], "relaxed_in": "r²SCAN", "starting_structure": "a guess, made by putting other elements into another crystal's structure, and relaxing or resizing it with learned potentials"}, "ground_state": {"method": "r²SCAN", "program": "dft", "energy_above_hull_meV_per_atom": 0, "magnetic_order": "none"}, "notes_on_the_results": {"notes": ["By Löwdin's projections in the DFT code, Pt's d orbitals hold 9.22 electrons, and dxy + dx²−y² − (dxz + dyz)/2 − dz² is −0.21, with z along the axis of Vzz. These counts move charge from anions to cations, so they compare only between sites with like neighbours, and to about 0.03 electron. A positive imbalance makes Vzz more positive, but uneven p orbitals, which aren't counted, often outweigh it.", "The gradient at Pt is what is left of large parts that cancel.", "At Mg1, Mg2, Ge1 and Ge2, a coarser mesh of k-points may change the gradient by up to a quarter, or by 0.04 × 10²¹ V/m² where it is small."]}, "run_times": {"this_property": ["r²SCAN single point with electric field gradients (28 atoms, 210 k-points): 1.7 min on 4 vCPUs (Intel Xeon).", "r²SCAN single point with electric field gradients on a coarser k-mesh as a check (28 atoms, 120 k-points): 59 s on 4 vCPUs (Intel Xeon).", "r²SCAN single point (28 atoms, 180 k-points): 49 s on 16 vCPUs (Intel Xeon).", "Together these used 24 vCPU-minutes."]}}